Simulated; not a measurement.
{"material": "Bi(0001) on LaScO₃(001) (orthorhombic perovskite structure)", "family": "metal films on oxides and halides", "design": {"metal": "Bi(0001)", "substrate": "LaScO3(001)"}, "interface": "Bi(0001) on LaScO₃(001) (orthorhombic perovskite structure)", "metal_structure": "α-arsenic", "model": "A clean film on a clean face, at 0 K. It is strained to a common cell with at least six of its atoms to a layer, and never to a smaller one or a multiple of that, even where the two lattices match, so it usually meets the face at many different sites. The work of adhesion is the work to part them, or twice the metal's surface energy if that is less. The contact angle follows from it by the Young–Dupré equation.", "method": "r²SCAN+rVV10 with PAW at 450 eV, in the DFT code. The learned potential PET-MAD searched for the face's reconstruction and the film's placing, and DFT relaxed the lowest that it found, with the ceramic's lower half held and the film's outer layers rigid. There is no dipole correction. Each material's crystal and surface energy, and an insulator's band edges, were calculated once beforehand, and aren't among this design's timed runs.", "check_against_measurements": {"summary": "The work of adhesion was compared with published wetting, mostly read at second hand (Harding 1970, Ogino 1973, Li 1992, Gladkikh 2015, and others). Nearly all is of liquid drops, whose works were divided by 0.78, the median ratio of the liquids' measured tensions to the calculated surface energies. On 46 pairs, changes were 0.73 J/m² off, against 0.84 for predicting none, but changes of substrate alone were no better than predicting none, and Fe, Co and Ni on silica came out about 1 J/m² too low. So the least change is supported only for a change of metal. A single contact angle, fitted to all pairs, does better, at 0.60. Pairs that reacted in the laboratory were left out, though some are allowed here, such as Ti on MgO. The angle was not scored, and the height and the barrier are unchecked. Three pairs that were found later, on Y₂O₃ and BaTiO₃, were missed by 0.4 to 0.6 J/m², and leave those figures nearly as they are. Only 16 of the listed crystals were compared, so the rest are unchecked, as are films of Sb, Bi and compounds.", "properties": {"work of adhesion": {"bar": "missed, with an error in a change of 0.73 J/m² where at most 0.45 was allowed, and 73% of signs right where 80% were needed", "least_change_taken_as_resolved": "0.8 J/m²"}}, "failed": {"a work of adhesion's change between two substrates": "an error in a change of 0.68 J/m², against a bar of 0.45 and 0.60 for predicting no change"}}, "warnings": ["There is no spin–orbit coupling, which weakens the bonds of metallic bismuth, and lowers the conduction edge of a compound of lead or bismuth."], "work_of_adhesion_J_per_m2": 0.38, "work_to_part_J_per_m2": 0.38, "work_to_part_before_sides_relax_J_per_m2": 0.4, "work_to_part_by_PET_MAD_J_per_m2": 0.22, "given_back_as_sides_relax_J_per_m2": {"film": 0.01, "ceramic": 0.01}, "contact_angle_degrees": 77, "metal_surface_energy_J_per_m2": 0.31, "ceramic_surface_energy_mean_of_both_faces_J_per_m2": 1.52, "first_layer_above_highest_ceramic_atom_angstrom": 2.68, "first_layer_to_nearest_ceramic_atom": {"Bi–O": {"least_angstrom": 3.15, "mean_angstrom": 3.49, "film_atoms": 8, "film_atoms_near_the_least": 4, "near_means_within_angstrom": 0.35}, "Bi–La": {"least_angstrom": 3.52, "mean_angstrom": 3.85, "film_atoms": 8, "film_atoms_near_the_least": 6, "near_means_within_angstrom": 0.35}, "Bi–Sc": {"least_angstrom": 4.05, "mean_angstrom": 4.41, "film_atoms": 8, "film_atoms_near_the_least": 4, "near_means_within_angstrom": 0.35}}, "in_the_top_angstrom_of_a_cell_of_the_bare_face": "3 O, 2 La and 2 Sc", "area_angstrom2": 139.9, "film_principal_strains": [0.0308, -0.0418], "angle_as_laid_between_film_shortest_in_plane_bond_and_face_shortest_repeat_degrees": 0.0, "k_mesh": [3, 2, 1], "electron_barrier_with_HSE06_edges_eV": 3.07, "ceramic_HSE06_gap_on_its_mesh_eV": 5.86, "barrier_range_over_the_middle_atoms_eV": 0.33, "barrier_definition": "The bulk's HSE06 conduction edge, lined up on the electrostatic potential at the slab's middle atoms, less the slab's r²SCAN+rVV10 Fermi level. The range is the span of those atoms' line-ups. That span is between single sites of a thin, relaxed slab, and isn't the mean's error. In 173 test designs the innermost atoms alone moved the mean by at most about 0.25 eV.", "bulk_HSE06_and_r2SCAN_edges_seconds_on_16_CPUs": 309, "crystals": ["LaScO₃ is indexed in Pnma, with a = 5.776 Å, b = 8.071 Å, c = 5.665 Å, as DFT relaxed it. It started from the Crystallography Open Database's entry 1532823, which PET-MAD relaxed first.", "Bi is indexed in R-3m, with a = 4.521 Å, c = 12.034 Å, as DFT relaxed it. It started from the Crystallography Open Database's entry 9009658, which PET-MAD relaxed first."], "structure_relaxed_by_PET_MAD": {"cell_angstrom": [[0.0, 8.071, 0.0], [-17.327, 0.0, 0.0], [0.0, 0.0, 34.005]], "elements": ["O", "O", "O", "O", "O", "O", "O", "O", "O", "La", "La", "La", "Sc", "Sc", "Sc", "Sc", "Sc", "Sc", "La", "La", "La", "O", "O", "O", "O", "O", "O", "O", "O", "O", "O", "O", "O", "O", "O", "O", "O", "O", "O", "La", "La", "La", "Sc", "Sc", "Sc", "Sc", "Sc", "Sc", "La", "La", "La", "O", "O", "O", "O", "O", "O", "O", "O", "O", "O", "O", "O", "O", "O", "O", "O", "O", "O", "La", "La", "La", "Sc", "Sc", "Sc", "Sc", "Sc", "Sc", "La", "La", "La", "O", "O", "O", "O", "O", "O", "O", "O", "O", "O", "O", "O", "O", "O", "O", "O", "O", "O", "La", "La", "La", "Sc", "Sc", "Sc", "Sc", "Sc", "Sc", "La", "La", "La", "O", "O", "O", "O", "O", "O", "O", "O", "O", "Bi", "Bi", "Bi", "Bi", "Bi", "Bi", "Bi", "Bi", "Bi", "Bi", "Bi", "Bi", "Bi", "Bi", "Bi", "Bi", "Bi", "Bi", "Bi", "Bi", "Bi", "Bi", "Bi", "Bi", "Bi", "Bi", "Bi", "Bi", "Bi", "Bi", "Bi", "Bi", "Bi", "Bi", "Bi", "Bi", "Bi", "Bi", "Bi", "Bi", "Bi", "Bi", "Bi", "Bi", "Bi", "Bi", "Bi", "Bi"], "positions_angstrom": [[-7.838, 4.114, 5.5], [-2.062, 4.114, 5.5], [-13.614, 4.114, 5.5], [-7.838, 8.003, 5.502], [-2.063, 8.003, 5.502], [-13.614, 8.003, 5.502], [-5.505, 2.022, 5.806], [-17.057, 2.022, 5.806], [-11.281, 2.022, 5.806], [-8.854, 6.058, 6.321], [-3.078, 6.058, 6.321], [-14.63, 6.058, 6.321], [-11.798, 0.083, 6.372], [-6.022, 0.083, 6.372], [-0.246, 0.083, 6.372], [-11.798, 3.96, 6.371], [-6.022, 3.96, 6.371], [-0.246, 3.96, 6.371], [-8.867, 2.023, 6.149], [-3.091, 2.023, 6.149], [-14.643, 2.023, 6.149], [-11.402, 6.058, 6.53], [-5.626, 6.058, 6.53], [-17.178, 6.058, 6.53], [-9.921, 3.757, 7.514], [-4.145, 3.757, 7.514], [-15.696, 3.757, 7.514], [-9.921, 0.295, 7.516], [-4.145, 0.295, 7.516], [-15.697, 0.295, 7.516], [-6.886, 3.684, 8.126], [-1.11, 3.684, 8.126], [-12.662, 3.684, 8.126], [-6.885, 0.357, 8.128], [-1.109, 0.357, 8.128], [-12.661, 0.357, 8.128], [-8.427, 6.056, 8.607], [-2.651, 6.056, 8.607], [-14.203, 6.056, 8.607], [-11.298, 2.021, 9.157], [-5.522, 2.021, 9.157], [-17.074, 2.021, 9.157], [-8.675, 8.07, 9.166], [-2.899, 8.07, 9.166], [-14.451, 8.07, 9.166], [-8.675, 4.042, 9.165], [-2.899, 4.042, 9.165], [-14.451, 4.042, 9.165], [-5.967, 6.056, 9.18], [-0.192, 6.056, 9.18], [-11.743, 6.056, 9.18], [-8.848, 2.02, 9.693], [-3.073, 2.02, 9.693], [-14.624, 2.02, 9.693], [-10.372, 4.453, 10.339], [-4.596, 4.453, 10.339], [-16.147, 4.453, 10.339], [-10.372, 7.654, 10.339], [-4.596, 7.654, 10.339], [-16.147, 7.654, 10.339], [-7.471, 4.492, 10.852], [-1.698, 4.49, 10.852], [-13.249, 4.49, 10.856], [-7.471, 7.616, 10.852], [-1.699, 7.619, 10.852], [-13.249, 7.619, 10.857], [-5.989, 2.02, 11.468], [-0.206, 2.02, 11.474], [-11.756, 2.019, 11.473], [-8.885, 6.056, 11.988], [-3.108, 6.058, 11.997], [-14.661, 6.056, 11.996], [-11.572, 8.073, 12.048], [-5.793, 8.071, 12.044], [-0.021, 8.066, 12.042], [-11.573, 4.038, 12.047], [-5.794, 4.041, 12.044], [-0.02, 4.045, 12.042], [-8.397, 2.022, 12.046], [-2.622, 2.022, 12.039], [-14.175, 2.022, 12.053], [-11.32, 6.056, 12.627], [-5.532, 6.056, 12.62], [-17.093, 6.056, 12.621], [-9.744, 3.713, 13.034], [-3.986, 3.677, 13.056], [-15.534, 3.697, 13.05], [-9.741, 0.322, 13.032], [-3.978, 0.354, 13.05], [-15.527, 0.336, 13.044], [-7.013, 3.682, 13.696], [-1.248, 3.689, 13.689], [-12.795, 3.67, 13.697], [-7.009, 0.354, 13.702], [-1.242, 0.344, 13.695], [-12.787, 0.356, 13.708], [-8.483, 6.058, 14.662], [-2.748, 6.055, 14.604], [-14.243, 6.055, 14.636], [-11.811, 2.024, 15.168], [-6.019, 2.027, 15.139], [-0.215, 2.023, 15.109], [-8.916, 0.078, 14.802], [-3.136, 0.088, 14.811], [-14.698, 0.074, 14.812], [-8.921, 3.967, 14.802], [-3.137, 3.953, 14.81], [-14.7, 3.968, 14.814], [-5.959, 6.062, 14.929], [-0.232, 6.062, 14.929], [-11.752, 6.066, 14.92], [-8.436, 2.022, 15.389], [-2.624, 2.02, 15.435], [-14.253, 2.02, 15.4], [-10.716, 4.12, 15.704], [-4.93, 4.116, 15.714], [-16.496, 4.152, 15.703], [-10.711, 8.0, 15.709], [-4.929, 8.003, 15.713], [-16.494, 7.964, 15.701], [-14.794, 6.068, 18.472], [-12.627, 10.093, 18.682], [-19.147, 6.052, 18.488], [-17.01, 10.082, 18.63], [-23.536, 6.02, 18.656], [-21.379, 10.084, 18.504], [-27.813, 6.034, 18.598], [-25.672, 10.084, 18.574], [-16.971, 7.383, 20.121], [-14.837, 11.539, 20.147], [-21.3, 7.453, 20.108], [-19.233, 11.491, 20.127], [-25.687, 7.464, 20.229], [-23.498, 11.424, 20.228], [-12.673, 7.397, 20.203], [-27.781, 11.494, 20.242], [-14.804, 9.072, 22.881], [-12.638, 5.036, 22.881], [-19.136, 9.072, 22.881], [-16.97, 5.036, 22.881], [-23.468, 9.072, 22.881], [-21.302, 5.036, 22.881], [-27.8, 9.072, 22.881], [-25.634, 5.036, 22.881], [-14.804, 6.382, 24.494], [-12.638, 10.417, 24.494], [-19.136, 6.382, 24.494], [-16.97, 10.417, 24.494], [-23.468, 6.382, 24.494], [-21.302, 10.417, 24.494], [-27.8, 6.382, 24.494], [-25.634, 10.417, 24.494], [-16.97, 7.727, 26.892], [-14.804, 11.762, 26.892], [-21.302, 7.727, 26.892], [-19.136, 11.762, 26.892], [-25.634, 7.727, 26.892], [-23.468, 11.762, 26.892], [-12.638, 7.727, 26.892], [-27.8, 11.762, 26.892], [-14.804, 9.072, 28.505], [-12.638, 5.036, 28.505], [-19.136, 9.072, 28.505], [-16.97, 5.036, 28.505], [-23.468, 9.072, 28.505], [-21.302, 5.036, 28.505], [-27.8, 9.072, 28.505], [-25.634, 5.036, 28.505]]}, "structure_relaxed_by_DFT": {"cell_angstrom": [[0.0, 8.071, 0.0], [-17.327, 0.0, 0.0], [0.0, 0.0, 34.005]], "elements": ["O", "O", "O", "O", "O", "O", "O", "O", "O", "La", "La", "La", "Sc", "Sc", "Sc", "Sc", "Sc", "Sc", "La", "La", "La", "O", "O", "O", "O", "O", "O", "O", "O", "O", "O", "O", "O", "O", "O", "O", "O", "O", "O", "La", "La", "La", "Sc", "Sc", "Sc", "Sc", "Sc", "Sc", "La", "La", "La", "O", "O", "O", "O", "O", "O", "O", "O", "O", "O", "O", "O", "O", "O", "O", "O", "O", "O", "La", "La", "La", "Sc", "Sc", "Sc", "Sc", "Sc", "Sc", "La", "La", "La", "O", "O", "O", "O", "O", "O", "O", "O", "O", "O", "O", "O", "O", "O", "O", "O", "O", "O", "La", "La", "La", "Sc", "Sc", "Sc", "Sc", "Sc", "Sc", "La", "La", "La", "O", "O", "O", "O", "O", "O", "O", "O", "O", "Bi", "Bi", "Bi", "Bi", "Bi", "Bi", "Bi", "Bi", "Bi", "Bi", "Bi", "Bi", "Bi", "Bi", "Bi", "Bi", "Bi", "Bi", "Bi", "Bi", "Bi", "Bi", "Bi", "Bi", "Bi", "Bi", "Bi", "Bi", "Bi", "Bi", "Bi", "Bi", "Bi", "Bi", "Bi", "Bi", "Bi", "Bi", "Bi", "Bi", "Bi", "Bi", "Bi", "Bi", "Bi", "Bi", "Bi", "Bi"], "positions_angstrom": [[-7.838, 4.114, 5.5], [-2.062, 4.114, 5.5], [-13.614, 4.114, 5.5], [-7.838, 8.003, 5.502], [-2.063, 8.003, 5.502], [-13.614, 8.003, 5.502], [-5.505, 2.022, 5.806], [-17.057, 2.022, 5.806], [-11.281, 2.022, 5.806], [-8.854, 6.058, 6.321], [-3.078, 6.058, 6.321], [-14.63, 6.058, 6.321], [-11.798, 0.083, 6.372], [-6.022, 0.083, 6.372], [-0.246, 0.083, 6.372], [-11.798, 3.96, 6.371], [-6.022, 3.96, 6.371], [-0.246, 3.96, 6.371], [-8.867, 2.023, 6.149], [-3.091, 2.023, 6.149], [-14.643, 2.023, 6.149], [-11.402, 6.058, 6.53], [-5.626, 6.058, 6.53], [-17.178, 6.058, 6.53], [-9.921, 3.757, 7.514], [-4.145, 3.757, 7.514], [-15.696, 3.757, 7.514], [-9.921, 0.295, 7.516], [-4.145, 0.295, 7.516], [-15.697, 0.295, 7.516], [-6.886, 3.684, 8.126], [-1.11, 3.684, 8.126], [-12.662, 3.684, 8.126], [-6.885, 0.357, 8.128], [-1.109, 0.357, 8.128], [-12.661, 0.357, 8.128], [-8.427, 6.056, 8.607], [-2.651, 6.056, 8.607], [-14.203, 6.056, 8.607], [-11.298, 2.021, 9.157], [-5.522, 2.021, 9.157], [-17.074, 2.021, 9.157], [-8.675, 8.07, 9.166], [-2.899, 8.07, 9.166], [-14.451, 8.07, 9.166], [-8.675, 4.042, 9.165], [-2.899, 4.042, 9.165], [-14.451, 4.042, 9.165], [-5.967, 6.056, 9.18], [-0.192, 6.056, 9.18], [-11.743, 6.056, 9.18], [-8.848, 2.02, 9.693], [-3.073, 2.02, 9.693], [-14.624, 2.02, 9.693], [-10.372, 4.453, 10.339], [-4.596, 4.453, 10.339], [-16.147, 4.453, 10.339], [-10.372, 7.654, 10.339], [-4.596, 7.654, 10.339], [-16.147, 7.654, 10.339], [-7.474, 4.494, 10.844], [-1.703, 4.492, 10.846], [-13.253, 4.488, 10.85], [-7.476, 7.619, 10.846], [-1.703, 7.621, 10.847], [-13.254, 7.623, 10.852], [-5.986, 2.019, 11.508], [-0.204, 2.019, 11.51], [-11.744, 2.019, 11.51], [-8.855, 6.054, 12.02], [-3.074, 6.056, 12.028], [-14.635, 6.055, 12.018], [-11.568, 8.062, 12.026], [-5.792, 8.058, 12.02], [-0.019, 8.057, 12.021], [-11.567, 4.048, 12.027], [-5.792, 4.052, 12.02], [-0.021, 4.053, 12.022], [-8.428, 2.016, 12.053], [-2.652, 2.018, 12.048], [-14.195, 2.02, 12.058], [-11.322, 6.054, 12.597], [-5.524, 6.055, 12.582], [-17.096, 6.054, 12.599], [-9.771, 3.698, 13.059], [-4.034, 3.642, 13.102], [-15.577, 3.664, 13.082], [-9.779, 0.342, 13.069], [-4.031, 0.393, 13.1], [-15.569, 0.37, 13.074], [-7.03, 3.777, 13.675], [-1.279, 3.755, 13.663], [-12.817, 3.754, 13.677], [-7.034, 0.262, 13.672], [-1.279, 0.279, 13.665], [-12.811, 0.279, 13.682], [-8.52, 6.055, 14.656], [-2.803, 6.053, 14.599], [-14.306, 6.053, 14.615], [-11.754, 2.019, 15.041], [-5.948, 2.019, 14.969], [-0.166, 2.018, 14.965], [-8.904, 0.062, 14.819], [-3.126, 0.076, 14.834], [-14.69, 0.069, 14.82], [-8.905, 3.976, 14.814], [-3.124, 3.961, 14.832], [-14.692, 3.968, 14.825], [-5.949, 6.054, 14.881], [-0.216, 6.056, 14.903], [-11.768, 6.057, 14.876], [-8.412, 2.019, 15.305], [-2.599, 2.018, 15.394], [-14.223, 2.018, 15.334], [-10.719, 4.11, 15.691], [-4.927, 4.096, 15.731], [-16.5, 4.133, 15.708], [-10.714, 8.0, 15.713], [-4.937, 8.017, 15.718], [-16.497, 7.981, 15.693], [-14.8, 6.115, 18.332], [-12.614, 10.15, 18.522], [-19.163, 6.126, 18.364], [-16.961, 10.126, 18.449], [-23.523, 6.081, 18.49], [-21.353, 10.144, 18.301], [-27.787, 6.081, 18.41], [-25.652, 10.158, 18.456], [-16.972, 7.464, 19.995], [-14.817, 11.579, 20.02], [-21.315, 7.534, 19.98], [-19.194, 11.526, 19.965], [-25.674, 7.506, 20.084], [-23.451, 11.503, 20.082], [-12.65, 7.453, 20.043], [-27.783, 11.564, 20.111], [-14.812, 9.035, 22.564], [-12.646, 4.999, 22.564], [-19.144, 9.035, 22.564], [-16.978, 4.999, 22.564], [-23.476, 9.035, 22.564], [-21.31, 4.999, 22.564], [-27.808, 9.035, 22.564], [-25.642, 4.999, 22.564], [-14.812, 6.344, 24.176], [-12.646, 10.38, 24.176], [-19.144, 6.344, 24.176], [-16.978, 10.38, 24.176], [-23.476, 6.344, 24.176], [-21.31, 10.38, 24.176], [-27.808, 6.344, 24.176], [-25.642, 10.38, 24.176], [-16.978, 7.69, 26.575], [-14.812, 11.726, 26.575], [-21.31, 7.69, 26.575], [-19.144, 11.726, 26.575], [-25.642, 7.69, 26.575], [-23.476, 11.726, 26.575], [-12.646, 7.69, 26.575], [-27.808, 11.726, 26.575], [-14.812, 9.035, 28.188], [-12.646, 4.999, 28.188], [-19.144, 9.035, 28.188], [-16.978, 4.999, 28.188], [-23.476, 9.035, 28.188], [-21.31, 4.999, 28.188], [-27.808, 9.035, 28.188], [-25.642, 4.999, 28.188]]}, "run_times": ["search of a film's placings with PET-MAD (168 atoms): 119 s on 16 vCPUs (AMD EPYC).", "r²SCAN+rVV10 relaxation of a slab, 5 runs (48 to 168 atoms): 68 to 2,021 s each on 16 vCPUs (AMD EPYC, Intel Xeon).", "r²SCAN+rVV10 levels of a slab (168 atoms): 176 s on 16 vCPUs (AMD EPYC)."]}